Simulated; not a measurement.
{"formula": "V6AuGa", "space_group": "C2/m", "property": "Bader charges", "method": {"name": "r²SCAN, with Bader's analysis of the density", "program": "our DFT code", "known_error": "In our tests on over 100 crystals, our DFT code's and VASP's mean charges of an element differed by 0.01 e in the median, and by about 0.3 e at most, in perchlorates, where our DFT code's match a calculation with all the electrons."}, "notes": ["Sites are numbered by element in the order of the structure's list, and are given only where an element's atoms differ by 0.05 e or more.", "A Bader charge is not an oxidation state: in a salt it's usually smaller, and in an alloy it also counts how the atoms share the space.", "Our own script averages the atoms' charges, and gives any maximum of the density on a bond between two like atoms of a non-metal or metalloid to those atoms.", "Electrons between the atoms, as in an electride, count as an atom's unless the density has a maximum there.", "The values leave out spin–orbit coupling.", "The remaining notes are on the crystal's structure and ground state.", "r²SCAN can give a metal moments that are too large, or that the real one lacks, and can choose the wrong order."], "caution": "The crystal's structure or ground state is in some doubt; see the notes after the results.", "structure": {"cell": {"a": 5.307, "b": 8.751, "c": 5.078, "beta": 107.97}, "sites": [["V", "2a", 0, 0, 0], ["V", "2c", 0, 0, 0.5], ["V", "8j", 0.2484, 0.2506, 0.7428], ["Au", "2b", 0, 0.5, 0], ["Ga", "2d", 0, 0.5, 0.5]], "relaxed_in": "r²SCAN", "starting_structure": "a calculated one from the Alexandria database"}, "values": {"mean_charges_e": {"V": 0.37, "Au": -1.72, "Ga": -0.5}, "charges_of_unlike_sites_e": {"V1": 0.4, "V2": 0.32, "V3": 0.37}, "mean_basin_volumes_Å3": {"V": 12.6, "Au": 21.5, "Ga": 15.2}}, "ground_state": {"method": "r²SCAN", "program": "our DFT code", "energy_above_hull_meV_per_atom": 102, "magnetic_order": "ferrimagnetic", "kind_of_order_is_decided_in_this_method": false}, "notes_on_the_results": {"notes": ["The remaining notes are on the crystal's structure and ground state.", "Another structure of this formula, one from OQMD in space group Pm-3, lies 86 meV per atom below the crystal.", "The magnetic order is undecided, since the lowest states are too close to rank with confidence.", "In its magnetic order, a distortion shifts atoms by up to 0.02 Å, which is averaged out in the structure that is given."]}, "run_times": {"this_property": ["Our DFT code, r²SCAN single point with Bader charges (8 atoms, 768 k-points, spin-polarised): 2.0 min on 16 vCPUs (Intel Xeon)."]}}